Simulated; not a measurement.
{"formula": "Mn3PtTe8", "space_group": "R-3m", "property": "electric field gradients and quadrupole couplings", "method": {"name": "r²SCAN+rVV10", "program": "dft", "known_error": "These runs use the DFT code's usual PAW data, as the ground state did."}, "notes": ["The gradients are for atoms at rest. Vzz is the tensor's principal value of largest size. A coupling is the size of eQVzz/h, for the isotope's tabulated quadrupole moment Q (Stone, IAEA, INDC(NDS)-0833, 2021). A site's number counts its element's sites in the structure's order.", "Spin–orbit coupling is left out, which can move the gradients at and beside Pt and Te. In our tests it moved some heavy elements' by next to nothing, and Bi's in Bi₂Se₃ by over half.", "We haven't compared a gradient at Pt with measurement, so the known error doesn't cover it.", "The gradients are those of the magnetic state, whose order, uneven filling of the orbitals or slight distortion can give a site a gradient or an asymmetry that the structure's symmetry forbids. Where it makes a site's atoms differ, the largest is given. An NQR line leaves out the hyperfine field of that order, which would split it.", "The remaining notes are on the crystal's structure and ground state.", "r²SCAN+rVV10 can give a metal moments that are too large, or that the real one lacks, and can choose the wrong order."], "caution": "Some of these results are doubtful; see the notes after them.", "values": {"sites": {"Mn": {"Vzz_1e21_V_per_m2": 0.49, "asymmetry": 0.15, "isotope": "55Mn", "quadrupole_coupling_size_MHz": 3.92, "highest_NQR_line_MHz": 1.17}, "Pt": {"Vzz_1e21_V_per_m2": 1.13, "asymmetry": 0.0, "Vzz_axis": "along c"}, "Te1": {"Vzz_1e21_V_per_m2": -1.04, "asymmetry": 0.0}, "Te2": {"Vzz_1e21_V_per_m2": 20.3, "asymmetry": 0.06}}}, "structure": {"cell": {"a": 7.774, "c": 18.574}, "sites": [["Mn", "9d", 0.5, 0, 0.5], ["Pt", "3b", 0, 0, 0.5], ["Te", "6c", 0, 0, 0.2487], ["Te", "18h", 0.168, 0.832, 0.0856]], "relaxed_in": "r²SCAN+rVV10", "starting_structure": "a calculated one from the Alexandria database"}, "ground_state": {"method": "r²SCAN+rVV10", "program": "dft", "energy_above_hull_meV_per_atom": 36, "magnetic_order": "ferromagnetic"}, "notes_on_the_results": {"notes": ["By Löwdin's projections in the DFT code, Pt's d orbitals hold 8.89 electrons, and dxy + dx²−y² − (dxz + dyz)/2 − dz² is +0.02, with z along the axis of Vzz. These counts move charge from anions to cations, so they compare only between sites with like neighbours, and to about 0.03 electron. A positive imbalance makes Vzz more positive, but uneven p orbitals, which aren't counted, often outweigh it.", "The gradient at Pt is what is left of large parts that cancel.", "At Mn, Te1 and Te2, a coarser mesh of k-points may change the gradient by up to a quarter, or by 0.04 × 10²¹ V/m² where it is small."]}, "run_times": {"this_property": ["r²SCAN+rVV10 single point with electric field gradients (12 atoms, 676 k-points, spin-polarised): 1.8 min on 16 vCPUs (Intel Xeon).", "r²SCAN+rVV10 single point with electric field gradients on a coarser k-mesh as a check (12 atoms, 7×7×7 k-mesh, spin-polarised): 92 s on 4 vCPUs (Intel Xeon).", "r²SCAN+rVV10 single point (12 atoms, 400 k-points, spin-polarised): 57 s on 16 vCPUs (AMD EPYC).", "Together these used 50 vCPU-minutes."]}}